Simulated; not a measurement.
{"material": "amorphous SiO₂/largely crystalline HfO₂ with an oxide layer of 75% Mg and 25% Li", "family": "dipole layers between amorphous silica and largely crystalline hafnia", "design": {"dopant": "Mg", "codopant": "Li", "share": 25}, "added_cations_1e14_per_cm2": {"Li": 1.81, "Mg": 5.44}, "method": "Learned potentials made this structure. NEP89 quenched the two films, and PET-MAD relaxed them, and then, with every mass set to 25 u, melted the middle of the stack at 5000 K, held it at 3200 K for 4.5 ps, cooled it to 1400 K in 9 ps and then to 100 K, and relaxed it. r²SCAN at 500 eV (PAW, Γ point, dipole correction) then relaxed it for up to 12 steps, towards 0.12 eV/Å. Atoms tagged 0 stayed where the potentials put them, and those tagged 2 moved as one body. The undoped stacks' and crystalline oxides' values were calculated beforehand in the DFT code, with the same PAW files. A threshold shift is the vacuum step of a blank, which is the same stack with a layer of HfO₂, less this stack's.", "check_against_measurements": "This method missed its check: for six elements, differences between mean shifts were 0.32 V off, where 0.25 was allowed and predicting no change gives 0.44. That supports a large change's direction, and not its size. The other quantities are unchecked. No measured shift was compared for Li.", "limits": "There is no silicon channel, gate metal or fixed charge, and the layer was put at the interface by hand. The potentials have no explicit long-range electrostatics. PET-MAD's energies favour large dipoles more than r²SCAN's do, so it probably exaggerates differences between layers. The slab's free faces can set its gap. The melt's height is fixed by an assumed volume for each oxide, which the added thickness mostly repeats.", "note": "This is one small glass. Its step scatters from glass to glass by 0.6 to 1.2 V, depending on the layer, so only the mean of many is a prediction. A state's shares are as the DFT code divides it among the atoms, and another division would give other shares.", "zero_of_the_shifts": "The blank only adds HfO₂ to HfO₂, which should shift nothing, yet its vacuum step lies 0.26 ± 0.05 V from that of the stack with no layer, for an unknown cause. So the zero of these shifts is unsure by about that much, and those from the blank were mostly more negative than the measured ones.", "threshold_shift_of_all_cells_V": {"mean": -0.521, "standard_error": 0.086, "cells": 126, "mean_from_the_stack_with_no_layer": -0.262}, "r2SCAN": {"vacuum_step_hafnia_less_silica_eV": -1.062, "slab_gap_eV": 3.976, "highest_filled_state_shares": {"O": 0.93, "Si": 0.05, "Hf": 0.0, "Mg": 0.0, "Li": 0.02}, "lowest_empty_state_shares": {"O": 0.5, "Si": 0.02, "Hf": 0.44, "Mg": 0.04, "Li": 0.01}, "threshold_shift_V": -0.32, "largest_force_left_eV_per_angstrom": 0.136, "dopants": {"Li": {"effective_coordination_number": 2.8, "oxygen_bond_angstrom": 1.968, "share_of_its_oxygens_on_Si": 0.33, "share_of_its_oxygens_on_Hf": 0.67}, "Mg": {"effective_coordination_number": 4.36, "oxygen_bond_angstrom": 2.064, "share_of_its_oxygens_on_Si": 0.61, "share_of_its_oxygens_on_Hf": 0.61}}, "Si_O_Si_bridges": 41, "oxygens_on_one_Si": 15, "O_O_bonds": 0}, "structure_from_the_learned_potentials": {"cell_angstrom": [10.5, 10.5, 28.0], "elements": "O O O O O O O O Si O Si O O O Si O Si O O Si O Si O O Si Si Si O O O Si O O O Si O Si O O O Si O O O O O O O O Si Si Si Si O Si O O O O Si O O Si O Si O Si O O O Si Si Hf O O Hf Hf O O O O Hf O O O O O Hf O Hf O O O O Hf O O Hf O Hf O Hf O O O O O O Hf O O O O Hf Hf Hf O Hf O O Hf O O O Hf O Hf O O O Hf Hf O O Hf O Hf O O O Hf O Hf O O O O Mg O Mg Li Mg Mg O O O Mg Li Mg", "tags": "001010101101101100101000000111100101010101101000101000101111001110101011212122221212212111121121211212122211222212112122112122122122112111121211111111111111111", "positions_angstrom": [[5.346, 7.885, 5.683], [6.791, 5.822, 6.084], [7.421, 0.758, 10.726], [0.037, 2.566, 6.899], [9.49, 7.095, 12.419], [3.437, 4.273, 8.318], [8.385, 2.704, 11.983], [1.665, 0.792, 5.931], [5.964, 9.074, 12.844], [9.614, 0.467, 12.574], [1.586, 2.216, 6.693], [7.448, 4.686, 10.307], [3.052, 7.932, 12.484], [2.336, 8.826, 7.43], [7.685, 10.137, 9.556], [1.701, 3.843, 9.889], [7.77, 0.373, 6.532], [4.191, 5.452, 6.06], [5.893, 2.929, 11.734], [1.474, 7.513, 7.906], [3.297, 2.48, 12.801], [8.383, 5.905, 6.353], [7.542, 0.557, 8.128], [5.347, 9.317, 7.88], [9.937, 8.491, 6.143], [5.214, 8.133, 8.994], [2.143, 9.734, 6.069], [1.198, 1.124, 14.107], [6.976, 4.955, 12.886], [4.057, 8.145, 10.083], [2.159, 8.065, 13.852], [5.153, 6.782, 8.079], [8.458, 3.424, 8.219], [4.002, 4.727, 11.898], [2.932, 2.97, 9.133], [2.167, 9.898, 10.901], [5.375, 6.476, 6.482], [7.563, 3.84, 15.394], [8.534, 5.994, 7.979], [4.737, 9.801, 12.058], [9.028, 3.075, 6.721], [7.18, 1.494, 13.791], [9.938, 5.052, 9.795], [8.937, 9.77, 6.233], [1.036, 5.425, 11.728], [9.098, 7.178, 5.607], [3.725, 9.862, 5.628], [1.899, 6.135, 7.126], [9.039, 9.39, 10.025], [8.52, 4.809, 9.089], [6.61, 2.61, 14.859], [2.922, 4.879, 6.887], [5.168, 9.394, 6.251], [10.449, 7.977, 7.598], [0.08, 6.099, 12.933], [0.84, 8.941, 5.364], [6.66, 8.719, 9.734], [0.906, 9.124, 13.733], [1.433, 6.566, 13.845], [0.044, 0.031, 13.859], [6.382, 10.398, 5.818], [2.355, 1.893, 8.08], [3.416, 9.068, 11.323], [3.92, 2.447, 10.247], [8.036, 1.044, 12.251], [8.192, 1.866, 6.024], [4.309, 3.121, 11.693], [2.261, 3.598, 6.096], [1.456, 6.76, 9.425], [8.988, 4.465, 5.869], [0.984, 5.303, 10.081], [7.254, 3.843, 11.735], [3.855, 2.45, 22.21], [7.439, 9.837, 12.739], [2.566, 4.203, 22.58], [7.397, 9.575, 18.512], [1.19, 4.201, 21.111], [0.068, 9.452, 20.814], [7.847, 5.945, 20.62], [7.842, 9.446, 20.619], [4.836, 5.561, 17.701], [3.852, 9.45, 22.211], [6.92, 6.831, 16.336], [5.321, 5.95, 20.813], [5.006, 7.7, 22.632], [7.154, 4.174, 18.571], [2.594, 9.45, 20.628], [7.211, 6.159, 18.189], [2.404, 5.559, 16.767], [0.638, 4.966, 15.708], [3.82, 7.983, 17.809], [7.812, 7.698, 22.572], [1.103, 0.833, 18.939], [1.223, 9.408, 17.07], [1.189, 7.702, 21.112], [1.519, 2.014, 16.608], [2.561, 0.7, 22.582], [4.963, 7.92, 16.011], [10.192, 4.853, 13.918], [3.858, 5.95, 22.208], [4.053, 2.897, 17.254], [6.441, 4.201, 21.106], [6.122, 9.595, 16.893], [10.252, 7.702, 22.636], [5.008, 4.2, 22.633], [2.564, 7.703, 22.584], [3.626, 0.648, 18.53], [1.63, 4.237, 18.975], [9.1, 9.45, 22.203], [2.597, 5.954, 20.627], [0.07, 2.452, 20.814], [5.316, 9.452, 20.816], [6.511, 7.826, 19.01], [9.102, 2.451, 22.204], [5.056, 0.952, 17.267], [2.848, 1.912, 14.742], [5.004, 0.701, 22.635], [2.4, 2.362, 18.471], [7.81, 0.702, 22.568], [10.25, 0.701, 22.632], [4.142, 4.609, 16.03], [3.188, 8.179, 15.079], [7.813, 4.203, 22.581], [9.858, 4.133, 16.995], [6.433, 0.702, 21.103], [7.844, 2.459, 20.62], [0.127, 0.559, 17.067], [0.073, 5.953, 20.819], [10.255, 4.199, 22.634], [4.054, 0.621, 15.575], [1.187, 0.701, 21.11], [9.102, 5.949, 22.206], [6.442, 0.741, 18.924], [9.06, 1.469, 17.872], [6.436, 7.702, 21.102], [1.396, 7.498, 18.943], [3.068, 6.247, 18.526], [5.844, 9.017, 14.477], [10.485, 6.768, 15.975], [2.596, 2.448, 20.629], [10.46, 7.875, 17.536], [5.318, 2.452, 20.815], [8.191, 3.076, 17.304], [9.105, 6.596, 18.337], [9.549, 0.036, 15.181], [5.093, 3.16, 14.775], [6.811, 1.701, 16.25], [5.236, 6.016, 12.695], [9.134, 9.387, 17.61], [2.356, 4.477, 12.901], [10.254, 5.108, 18.762], [7.176, 5.663, 14.711], [2.597, 9.453, 18.559], [6.297, 7.592, 12.292], [2.436, 3.997, 14.842], [5.004, 6.043, 14.814], [7.42, 10.285, 15.013], [0.33, 9.892, 10.673], [8.164, 8.135, 11.43]]}, "structure_after_r2SCAN": {"cell_angstrom": [10.5, 10.5, 28.0], "elements": "O O O O O O O O Si O Si O O O Si O Si O O Si O Si O O Si Si Si O O O Si O O O Si O Si O O O Si O O O O O O O O Si Si Si Si O Si O O O O Si O O Si O Si O Si O O O Si Si Hf O O Hf Hf O O O O Hf O O O O O Hf O Hf O O O O Hf O O Hf O Hf O Hf O O O O O O Hf O O O O Hf Hf Hf O Hf O O Hf O O O Hf O Hf O O O Hf Hf O O Hf O Hf O O O Hf O Hf O O O O Mg O Mg Li Mg Mg O O O Mg Li Mg", "tags": "001010101101101100101000000111100101010101101000101000101111001110101011212122221212212111121121211212122211222212112122112122122122112111121211111111111111111", "positions_angstrom": [[5.346, 7.885, 5.683], [6.791, 5.822, 6.084], [7.353, 0.782, 10.652], [0.037, 2.566, 6.899], [9.297, 6.923, 12.495], [3.437, 4.273, 8.318], [8.413, 2.758, 11.838], [1.665, 0.792, 5.931], [5.92, 9.112, 12.71], [9.581, 0.533, 12.338], [1.586, 2.216, 6.693], [7.421, 4.767, 10.269], [2.928, 8.047, 12.347], [2.336, 8.826, 7.43], [7.662, 10.126, 9.537], [1.759, 3.853, 9.996], [7.77, 0.373, 6.532], [4.191, 5.452, 6.06], [5.938, 2.917, 11.616], [1.474, 7.513, 7.906], [3.329, 2.377, 12.604], [8.383, 5.905, 6.353], [7.542, 0.557, 8.128], [5.347, 9.317, 7.88], [9.937, 8.491, 6.143], [5.214, 8.133, 8.994], [2.143, 9.734, 6.069], [1.136, 1.389, 13.787], [6.928, 4.93, 12.832], [4.004, 8.155, 10.016], [2.06, 8.204, 13.717], [5.153, 6.782, 8.079], [8.458, 3.424, 8.219], [3.978, 4.666, 11.786], [2.932, 2.97, 9.133], [2.162, 10.031, 10.727], [5.375, 6.476, 6.482], [7.406, 3.935, 15.452], [8.534, 5.994, 7.979], [4.712, 9.842, 11.903], [9.028, 3.075, 6.721], [7.194, 1.608, 13.671], [9.96, 4.99, 9.77], [8.937, 9.77, 6.233], [1.018, 5.52, 11.711], [9.098, 7.178, 5.607], [3.725, 9.862, 5.628], [1.899, 6.135, 7.126], [9.016, 9.388, 10.01], [8.52, 4.809, 9.089], [6.574, 2.708, 14.744], [2.922, 4.879, 6.887], [5.168, 9.394, 6.251], [10.449, 7.977, 7.598], [0.043, 6.081, 12.97], [0.84, 8.941, 5.364], [6.648, 8.71, 9.724], [0.871, 9.346, 13.59], [1.222, 6.822, 13.816], [0.022, 0.244, 13.639], [6.382, 10.398, 5.818], [2.355, 1.893, 8.08], [3.359, 9.146, 11.196], [4.0, 2.398, 10.131], [8.004, 1.114, 12.136], [8.192, 1.866, 6.024], [4.363, 3.089, 11.569], [2.261, 3.598, 6.096], [1.443, 6.766, 9.416], [8.988, 4.465, 5.869], [0.984, 5.325, 10.085], [7.258, 3.873, 11.659], [3.698, 2.62, 21.881], [7.4, 9.892, 12.676], [2.41, 4.373, 22.251], [7.399, 9.824, 18.187], [1.033, 4.372, 20.781], [-0.089, 9.622, 20.484], [7.691, 6.115, 20.29], [7.685, 9.617, 20.29], [4.713, 5.726, 17.388], [3.695, 9.62, 21.881], [6.859, 6.952, 16.115], [5.164, 6.121, 20.483], [4.849, 7.87, 22.302], [6.841, 4.318, 18.466], [2.437, 9.62, 20.298], [7.1, 6.296, 17.975], [2.306, 5.518, 16.492], [0.567, 4.524, 15.708], [3.681, 8.096, 17.584], [7.655, 7.869, 22.242], [0.906, 1.017, 18.632], [1.021, 9.526, 16.771], [1.032, 7.873, 20.782], [1.253, 2.271, 16.317], [2.404, 0.87, 22.252], [4.893, 7.976, 15.837], [10.348, 4.688, 13.832], [3.701, 6.12, 21.879], [3.892, 2.937, 16.936], [6.284, 4.371, 20.776], [5.999, 9.701, 16.699], [10.096, 7.873, 22.306], [4.851, 4.37, 22.303], [2.407, 7.873, 22.254], [3.409, 0.748, 18.266], [1.452, 4.38, 18.64], [8.944, 9.62, 21.873], [2.441, 6.124, 20.297], [-0.087, 2.622, 20.485], [5.16, 9.622, 20.486], [6.47, 8.016, 18.7], [8.946, 2.621, 21.874], [4.878, 0.981, 17.034], [2.841, 1.96, 14.534], [4.847, 0.871, 22.305], [2.247, 2.485, 18.17], [7.654, 0.873, 22.238], [10.094, 0.871, 22.302], [4.067, 4.697, 15.74], [3.11, 8.268, 14.928], [7.657, 4.373, 22.251], [9.578, 3.806, 17.046], [6.277, 0.872, 20.773], [7.687, 2.629, 20.29], [-0.092, 0.63, 16.838], [-0.084, 6.123, 20.49], [10.098, 4.369, 22.304], [3.893, 0.566, 15.367], [1.03, 0.872, 20.78], [8.945, 6.119, 21.876], [6.273, 0.95, 18.634], [8.7, 1.123, 17.82], [6.28, 7.872, 20.772], [1.239, 7.631, 18.597], [2.916, 6.34, 18.215], [5.749, 9.086, 14.326], [10.336, 6.314, 15.945], [2.439, 2.618, 20.299], [10.318, 7.828, 17.14], [5.161, 2.622, 20.485], [7.87, 2.933, 17.466], [8.998, 6.694, 18.126], [9.507, 0.323, 14.933], [5.034, 3.174, 14.558], [6.675, 1.735, 16.094], [5.182, 6.021, 12.557], [8.937, 9.282, 17.029], [2.206, 4.203, 12.59], [10.038, 5.148, 18.457], [7.172, 5.73, 14.595], [2.423, 9.52, 18.237], [6.26, 7.616, 12.196], [2.422, 4.012, 14.571], [4.952, 6.122, 14.591], [7.352, 10.332, 14.841], [0.297, 10.033, 10.58], [8.158, 8.107, 11.414]]}, "run_times": ["melt and quench of 2 cells with the learned potential PET-MAD, 64 runs (159 atoms): 2,486 to 4,878 s each on 4 vCPUs (AMD EPYC, Intel Xeon).", "r²SCAN relaxation, 127 runs (159 atoms): 87 to 1,360 s each on 16 vCPUs (AMD EPYC, Intel Xeon).", "HSE06 single point, 4 runs (159 atoms): 569 to 758 s each on 16 vCPUs (Intel Xeon)."]}